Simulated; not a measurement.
{"formula": "Na2Cd(SeO4)2·2H2O", "space_group": "P2_1/c", "property": "lattice thermal conductivity", "of": {"temperature_K": 300}, "method": {"name": "the phonons' Boltzmann equation with three-phonon, four-phonon and isotope scattering, and wave-like tunnelling between branches, on forces from r²SCAN", "program": "The DFT code, phono3py 4.13 and FourPhonon 1.3, with our own scripts for the force constants", "known_error": "In our tests near 300 K, some in PBEsol, crystals that were too anharmonic for this method or had imaginary modes came out at 0.3 to 4 times the measured value."}, "notes": ["An element's sites are numbered in the order in which the structure lists them.", "Wavevectors q are in the reciprocal axes of the conventional cell.", "The remaining notes are on the crystal's structure and ground state.", "The gap in r²SCAN is typically 20 to 30% too narrow, by our tests."], "caution": "Some of these results are doubtful; see the notes after them.", "structure": {"cell": {"a": 5.96, "b": 13.264, "c": 5.804, "beta": 106.1}, "sites": [["Na", "4e", 0.422, 0.1221, 0.7565], ["Cd", "2a", 0, 0, 0], ["H", "4e", 0.1015, 0.2097, -0.003], ["H", "4e", 0.3129, 0.16, 0.182], ["Se", "4e", 0.2369, 0.6188, 0.0719], ["O", "4e", 0.023, 0.1694, 0.4908], ["O", "4e", 0.1966, 0.1476, 0.0271], ["O", "4e", 0.2553, 0.5397, 0.8564], ["O", "4e", 0.2905, 0.5541, 0.3261], ["O", "4e", 0.4461, 0.7019, 0.0902]], "relaxed_in": "r²SCAN", "starting_structure": "a measured one from the Crystallography Open Database"}, "values": {"conductivity_W_per_m_K": null}, "ground_state": {"method": "r²SCAN", "program": "dft", "energy_above_hull_meV_per_atom": 0, "magnetic_order": "none"}, "notes_on_the_results": {"notes": ["The conductivity isn't settled, since the calculation gives its phonons a mean width of 10.4% of their frequencies, which is too wide for the method, whose limit is 8%. That width may be the method's error, since the crystal has stiff bonds, with phonons up to 3386 cm⁻¹, and where such bonds swing, as in a molecular ion, this method can overstate four-phonon scattering. Without four-phonon scattering, whose calculated rates are unsure once they are so high, the mean width would be 5.6%. The fitted force constants give no imaginary phonon.", "The solution itself came to 0.89 W/(m K), as a mean over directions. That and the figures below may be far off, and count as no values. In our tests, crystals that were too anharmonic mostly came out at 0.4 to 0.9 times their measured conductivities, but CuI at 4 times. The force constants were fitted to the forces in 70 randomly displaced supercells, with Born charges found by perturbation theory with r²SCAN.", "By direction, the solution came to 0.85 W/(m K) along a, 0.72 along b and 1.02 along c, and its principal values are 0.72, 0.81 and 1.14. The lowest lies along b.", "The heat capacity is 2.35 MJ/(m³ K). In displacements as large as classical thermal motion's, the cubic forces are 19% of the harmonic ones. The strongest bonds set that figure, which says little of a loosely held atom. Over all the modes, most of which carry little heat, the phonons' widths are on average 10.4% of their frequencies, and would be 5.6% without four-phonon scattering. Four-phonon collisions make 24% of the scattering of those that carry the heat.", "Half of the heat is carried by phonons below 47 cm⁻¹, and nine tenths below 330, in a spectrum that reaches 3386 and whose widest gap runs from 1689 to 3290. Half is carried by free paths of over 2.5 nm, in modes that hold 1.3% of the heat capacity. Half is carried by phonons that are faster than 1.8 km/s, and half by those that live longer than 1.3 ps. These medians follow whichever modes still carry the heat, so more scattering can raise them.", "By frequency, in steps of 50 cm⁻¹ from zero, the shares of the heat are 55, 23, 4, 3, 2, 1, 2, 3 and 4%, with 3% above 450. By branch, counted from the lowest at each wavevector, the first 6 carry 24, 20, 9, 8, 6 and 2%, and the other 108 together 32%.", "These are the 8 modes with the largest shares of the heat on this mesh of 147 wavevectors, each with its number of equivalent wavevectors, its frequency, speed and lifetime, and their joint share: branch 2 at q = (0, 1/3, 0), ×2, 19 cm⁻¹, 2.2 km/s, 8.8 ps, 3.2%; branch 1 at q = (1/7, 0, −1/7), ×2, 21 cm⁻¹, 2.1 km/s, 8.8 ps, 2.6%; branch 1 at q = (0, 1/3, 0), ×2, 15 cm⁻¹, 1.7 km/s, 11 ps, 2.5%; branch 2 at q = (1/7, 0, 0), ×2, 20 cm⁻¹, 2.7 km/s, 5.1 ps, 2.5%; branch 2 at q = (0, 1/3, 1/7), ×4, 31 cm⁻¹, 2.6 km/s, 3.0 ps, 2.4%; branch 3 at q = (1/7, 0, 0), ×2, 34 cm⁻¹, 3.9 km/s, 2.4 ps, 2.4%; branch 1 at q = (0, 0, 1/7), ×2, 16 cm⁻¹, 1.9 km/s, 9.4 ps, 2.2%; branch 1 at q = (1/7, 1/3, 0), ×4, 24 cm⁻¹, 2.2 km/s, 3.6 ps, 2.1%. The modes nearest Γ also stand for the longer waves that the mesh misses, so their shares, and those of the lowest frequencies, depend on the mesh. The four-phonon rates are sampled at random, so the lifetime and share of a mode that is scattered mostly that way can be far off.", "It would be 15% higher without four-phonon scattering, the same with one isotope of each element, and the same by relaxation times, which treat every collision as resisting the flow. Tunnelling between modes gives 62% of it, or 0.55 W/(m K), which is left out of the shares of the heat above. Our own correction for the longest sound waves, which phono3py's mesh samples poorly, gives 6% of the conductivity. In grains of 100 nm, whose walls scatter every phonon, it is 0.87 W/(m K), or 98% as much. That includes 0.55 W/(m K) of tunnelling, which was calculated again with the walls' scattering added to the modes' widths. Of the heat in those grains, tunnelling aside, half is carried below 47 cm⁻¹ and nine tenths below 360, and the lowest three branches carry 51%. With tunnelling, the conductivity within such a grain is 0.83 W/(m K) along a, 0.71 along b and 1.00 along c. Tunnelling isn't calculated again for the mean values without four-phonon scattering and with one isotope of each element, but is held at 0.55 W/(m K).", "By the fitted force constants, the lowest optical mode at Γ is 32 cm⁻¹, moving the atoms mostly along c, with 39% of its kinetic energy on Cd, 31% on O (14% on O3 and 12% on O4) and 27% on Se; and the lowest mode of the waves that double the cell, at q = (0, 1/2, 0), is 22 cm⁻¹, moving the atoms mostly along c, with 33% of its kinetic energy on O, 32% on Se and 29% on Cd. Under 40 cm⁻¹ the fit can be off by tens of cm⁻¹, and can hide a weak instability. A mode can be low because its atoms are heavy, so these shares needn't show which atom is held most loosely.", "At 300 K its phonons are strongly damped. Heat then also shifts their frequencies, which is left out, and can change the value by a third or more. The widths and the four-phonon share may be too high, and the conductivity too low, since the crystal has stiff bonds, with phonons up to 3386 cm⁻¹, and where such bonds swing, as in a molecular ion, this method can overstate four-phonon scattering. Hydrogen's zero-point motion is large, and its effect on the force constants is left out. In our test, r²SCAN gave LiH 1.5 times its measured conductivity, and NaH 3 times a pressed pellet's.", "A separate calculation of its harmonic spectrum, by frozen waves, found no imaginary mode at its own wavevectors."]}, "run_times": {"this_property": ["Drawing of randomly displaced supercells: 6 s on 4 vCPUs (AMD EPYC).", "r²SCAN single point, 74 runs: from 8 s (152 atoms, 2 k-points) to 73 s (114 atoms, 2×2×2 k-mesh) on 16 vCPUs, summing to 30 min.", "r²SCAN DFPT permittivity and Born charges with their ground state (38 atoms, 20 k-points, further k-points of its own for the field's response): 59 s on 16 vCPUs (Intel Xeon).", "phono3py and FourPhonon, phonon Boltzmann transport with three-phonon scattering and randomly sampled four-phonon processes, after a fit of force constants to given forces (38 atoms, 147 three-phonon q-points): 16 min on 16 vCPUs (Intel Xeon).", "Together these used 12 vCPU-hours."]}}